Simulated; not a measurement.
{"series": "A monolayer of NbOCl₂", "what_changes": "the biaxial strain", "about": "These values are gathered from the members' own records, and the series may have further members that aren't given here. A pair of members is compared in the methods that have both. The methods disagree on it if two put it in opposite orders, each by more than any stated margin, and it's otherwise too close to tell if one is within that margin. Signs are counted likewise. A percentage is null where the mean size is within the margin. Agreement between methods doesn't show that they're right.", "quantities": [{"quantity": "the size of the polarisation along x, in pC/m", "methods_and_checks": ["Plane-wave PAW DFT in VASP, for free-standing layers with static nuclei, each in its method's own structure. Any values in HSE06 or the RPA are instead single points on the r²SCAN+rVV10 structures. Each layer's type of structure is assumed, and it may never have been made in that form. The layer has metal–oxygen chains along x, which halogens bridge along y, in a rectangular cell of 8 atoms. Its polar shift is the metals' along x, from midway between their oxygens. The pairing is the difference between the long and short metal–metal distances along y. The barrier is the top of the path over the polar form, with that form's lattice held. Polarisations, energies and gaps weren't checked against measurements. r²SCAN+rVV10's polar displacements are 21% off those measured in bulk crystals."], "members": [{"member": "−2% strain", "note": "In PBEsol and LDA it's unstable, and is left out.", "r²SCAN": 62.0, "r²SCAN+rVV10": 0.0}, {"member": "−1% strain", "note": "In LDA it's unstable, and is left out.", "r²SCAN+rVV10": 101.0, "r²SCAN": 122.0, "PBEsol": 102.0, "HSE06": 99.0}, {"member": "0% strain", "r²SCAN+rVV10": 144.0, "r²SCAN": 158.0, "PBEsol": 146.0, "LDA": 83.0, "HSE06": 140.0}, {"member": "+1% strain", "r²SCAN+rVV10": 173.0, "r²SCAN": 184.0, "PBEsol": 175.0, "LDA": 132.0, "HSE06": 169.0}, {"member": "+2% strain", "r²SCAN+rVV10": 195.0, "r²SCAN": 204.0, "PBEsol": 198.0, "LDA": 165.0, "HSE06": 191.0}, {"member": "+4% strain", "r²SCAN+rVV10": 228.0, "r²SCAN": 235.0, "PBEsol": 231.0, "LDA": 208.0, "HSE06": 224.0}], "agreement": {"margin": 2.0, "all methods": {"on_each_member's_sign": {"agree": 5, "disagree": 0, "too_close_to_tell": 1}, "on_each_pair's_order": {"agree": 15, "disagree": 0}}, "r²SCAN+rVV10 against r²SCAN": {"on_each_member's_sign": {"agree": 5, "disagree": 0, "too_close_to_tell": 1}, "on_each_pair's_order": {"agree": 15, "disagree": 0}, "mean_difference": -20.7, "mean_absolute_difference_as_percent_of_the_mean_size": 12.8, "mean_absolute_difference_in_changes_between_members_as_percent_of_their_mean_size": 27.6}, "PBEsol against r²SCAN": {"on_each_member's_sign": {"agree": 5, "disagree": 0}, "on_each_pair's_order": {"agree": 10, "disagree": 0}, "mean_difference": -10.2, "mean_absolute_difference_as_percent_of_the_mean_size": 5.6, "mean_absolute_difference_in_changes_between_members_as_percent_of_their_mean_size": 14.0}, "HSE06 against r²SCAN": {"on_each_member's_sign": {"agree": 5, "disagree": 0}, "on_each_pair's_order": {"agree": 10, "disagree": 0}, "mean_difference": -16.0, "mean_absolute_difference_as_percent_of_the_mean_size": 8.9, "mean_absolute_difference_in_changes_between_members_as_percent_of_their_mean_size": 10.7}, "LDA against r²SCAN": {"on_each_member's_sign": {"agree": 4, "disagree": 0}, "on_each_pair's_order": {"agree": 6, "disagree": 0}, "mean_difference": -48.2, "mean_absolute_difference_as_percent_of_the_mean_size": 24.7, "mean_absolute_difference_in_changes_between_members_as_percent_of_their_mean_size": 62.5}}}, {"quantity": "the barrier to uniform reversal with the lattice held, in meV per cell", "methods_and_checks": ["Plane-wave PAW DFT in VASP, for free-standing layers with static nuclei, each in its method's own structure. Any values in HSE06 or the RPA are instead single points on the r²SCAN+rVV10 structures. Each layer's type of structure is assumed, and it may never have been made in that form. The layer has metal–oxygen chains along x, which halogens bridge along y, in a rectangular cell of 8 atoms. Its polar shift is the metals' along x, from midway between their oxygens. The pairing is the difference between the long and short metal–metal distances along y. The barrier is the top of the path over the polar form, with that form's lattice held. Polarisations, energies and gaps weren't checked against measurements. r²SCAN+rVV10's polar displacements are 21% off those measured in bulk crystals."], "members": [{"member": "−2% strain", "note": "In PBEsol and LDA it's unstable, and is left out.", "r²SCAN": 1.08}, {"member": "−1% strain", "note": "In LDA it's unstable, and is left out.", "r²SCAN+rVV10": 5.73, "r²SCAN": 11.09, "PBEsol": 5.44, "HSE06": 16.11}, {"member": "0% strain", "r²SCAN+rVV10": 20.62, "r²SCAN": 30.43, "PBEsol": 19.62, "LDA": 2.68, "HSE06": 40.82}, {"member": "+1% strain", "r²SCAN+rVV10": 45.26, "r²SCAN": 59.52, "PBEsol": 43.04, "LDA": 13.61, "HSE06": 76.27}, {"member": "+2% strain", "r²SCAN+rVV10": 79.43, "r²SCAN": 98.44, "PBEsol": 75.76, "LDA": 33.37, "HSE06": 120.86}, {"member": "+4% strain", "r²SCAN+rVV10": 176.4, "r²SCAN": 204.93, "PBEsol": 168.71, "LDA": 99.83, "HSE06": 239.52}], "agreement": {"margin": 0.5, "all methods": {"on_each_member's_sign": {"agree": 5, "disagree": 0}, "on_each_pair's_order": {"agree": 10, "disagree": 0}}, "r²SCAN+rVV10 against r²SCAN": {"on_each_member's_sign": {"agree": 5, "disagree": 0}, "on_each_pair's_order": {"agree": 10, "disagree": 0}, "mean_difference": -15.4, "mean_absolute_difference_as_percent_of_the_mean_size": 19.0, "mean_absolute_difference_in_changes_between_members_as_percent_of_their_mean_size": 12.2}, "PBEsol against r²SCAN": {"on_each_member's_sign": {"agree": 5, "disagree": 0}, "on_each_pair's_order": {"agree": 10, "disagree": 0}, "mean_difference": -18.4, "mean_absolute_difference_as_percent_of_the_mean_size": 22.7, "mean_absolute_difference_in_changes_between_members_as_percent_of_their_mean_size": 16.0}, "HSE06 against r²SCAN": {"on_each_member's_sign": {"agree": 5, "disagree": 0}, "on_each_pair's_order": {"agree": 10, "disagree": 0}, "mean_difference": 17.8, "mean_absolute_difference_as_percent_of_the_mean_size": 22.0, "mean_absolute_difference_in_changes_between_members_as_percent_of_their_mean_size": 15.6}, "LDA against r²SCAN": {"on_each_member's_sign": {"agree": 4, "disagree": 0}, "on_each_pair's_order": {"agree": 6, "disagree": 0}, "mean_difference": -61.0, "mean_absolute_difference_as_percent_of_the_mean_size": 62.0, "mean_absolute_difference_in_changes_between_members_as_percent_of_their_mean_size": 44.7}}}, {"quantity": "the energy with no polar shift over the polar form's, on that form's lattice, in meV per cell", "methods_and_checks": ["Plane-wave PAW DFT in VASP, for free-standing layers with static nuclei, each in its method's own structure. Any values in HSE06 or the RPA are instead single points on the r²SCAN+rVV10 structures. Each layer's type of structure is assumed, and it may never have been made in that form. The layer has metal–oxygen chains along x, which halogens bridge along y, in a rectangular cell of 8 atoms. Its polar shift is the metals' along x, from midway between their oxygens. The pairing is the difference between the long and short metal–metal distances along y. The barrier is the top of the path over the polar form, with that form's lattice held. Polarisations, energies and gaps weren't checked against measurements. r²SCAN+rVV10's polar displacements are 21% off those measured in bulk crystals."], "members": [{"member": "−2% strain", "note": "In PBEsol and LDA it's unstable, and is left out.", "r²SCAN+rVV10": 0.0, "r²SCAN": 1.01}, {"member": "−1% strain", "note": "In LDA it's unstable, and is left out.", "r²SCAN+rVV10": 8.18, "r²SCAN": 18.29, "PBEsol": 7.54, "HSE06": 26.49}, {"member": "0% strain", "r²SCAN+rVV10": 36.99, "r²SCAN": 56.48, "PBEsol": 34.93, "LDA": 3.2, "HSE06": 76.54}, {"member": "+1% strain", "r²SCAN+rVV10": 86.27, "r²SCAN": 115.27, "PBEsol": 81.91, "LDA": 23.98, "HSE06": 147.62}, {"member": "+2% strain", "r²SCAN+rVV10": 155.67, "r²SCAN": 194.31, "PBEsol": 148.17, "LDA": 63.64, "HSE06": 239.4}, {"member": "+4% strain", "r²SCAN+rVV10": 353.06, "r²SCAN": 411.19, "PBEsol": 337.24, "LDA": 198.62, "HSE06": 483.51}], "agreement": {"margin": 0.5, "all methods": {"on_each_member's_sign": {"agree": 5, "disagree": 0, "too_close_to_tell": 1}, "on_each_pair's_order": {"agree": 15, "disagree": 0}}, "r²SCAN against r²SCAN+rVV10": {"on_each_member's_sign": {"agree": 5, "disagree": 0, "too_close_to_tell": 1}, "on_each_pair's_order": {"agree": 15, "disagree": 0}, "mean_difference": 26.1, "mean_absolute_difference_as_percent_of_the_mean_size": 24.4, "mean_absolute_difference_in_changes_between_members_as_percent_of_their_mean_size": 16.9}, "PBEsol against r²SCAN+rVV10": {"on_each_member's_sign": {"agree": 5, "disagree": 0}, "on_each_pair's_order": {"agree": 10, "disagree": 0}, "mean_difference": -6.08, "mean_absolute_difference_as_percent_of_the_mean_size": 4.7, "mean_absolute_difference_in_changes_between_members_as_percent_of_their_mean_size": 4.4}, "HSE06 against r²SCAN+rVV10": {"on_each_member's_sign": {"agree": 5, "disagree": 0}, "on_each_pair's_order": {"agree": 10, "disagree": 0}, "mean_difference": 66.7, "mean_absolute_difference_as_percent_of_the_mean_size": 52.1, "mean_absolute_difference_in_changes_between_members_as_percent_of_their_mean_size": 33.2}, "LDA against r²SCAN+rVV10": {"on_each_member's_sign": {"agree": 4, "disagree": 0}, "on_each_pair's_order": {"agree": 6, "disagree": 0}, "mean_difference": -85.6, "mean_absolute_difference_as_percent_of_the_mean_size": 54.2, "mean_absolute_difference_in_changes_between_members_as_percent_of_their_mean_size": 38.5}}}, {"quantity": "the polar shift along x, in Å", "methods_and_checks": ["Plane-wave PAW DFT in VASP, for free-standing layers with static nuclei, each in its method's own structure. Any values in HSE06 or the RPA are instead single points on the r²SCAN+rVV10 structures. Each layer's type of structure is assumed, and it may never have been made in that form. The layer has metal–oxygen chains along x, which halogens bridge along y, in a rectangular cell of 8 atoms. Its polar shift is the metals' along x, from midway between their oxygens. The pairing is the difference between the long and short metal–metal distances along y. The barrier is the top of the path over the polar form, with that form's lattice held. Polarisations, energies and gaps weren't checked against measurements. r²SCAN+rVV10's polar displacements are 21% off those measured in bulk crystals."], "members": [{"member": "−2% strain", "note": "In PBEsol and LDA it's unstable, and is left out.", "r²SCAN+rVV10": 0.001, "r²SCAN": 0.047}, {"member": "−1% strain", "note": "In LDA it's unstable, and is left out.", "r²SCAN+rVV10": 0.078, "r²SCAN": 0.097, "PBEsol": 0.076}, {"member": "0% strain", "r²SCAN+rVV10": 0.118, "r²SCAN": 0.133, "PBEsol": 0.115, "LDA": 0.061}, {"member": "+1% strain", "r²SCAN+rVV10": 0.15, "r²SCAN": 0.164, "PBEsol": 0.148, "LDA": 0.104}, {"member": "+2% strain", "r²SCAN+rVV10": 0.18, "r²SCAN": 0.193, "PBEsol": 0.178, "LDA": 0.137}, {"member": "+4% strain", "r²SCAN+rVV10": 0.235, "r²SCAN": 0.248, "PBEsol": 0.233, "LDA": 0.196}], "agreement": {"margin": 0.01, "all methods": {"on_each_member's_sign": {"agree": 5, "disagree": 0, "too_close_to_tell": 1}, "on_each_pair's_order": {"agree": 15, "disagree": 0}}, "r²SCAN against r²SCAN+rVV10": {"on_each_member's_sign": {"agree": 5, "disagree": 0, "too_close_to_tell": 1}, "on_each_pair's_order": {"agree": 15, "disagree": 0}, "mean_difference": 0.02, "mean_absolute_difference_as_percent_of_the_mean_size": 15.7, "mean_absolute_difference_in_changes_between_members_as_percent_of_their_mean_size": 12.2}, "PBEsol against r²SCAN+rVV10": {"on_each_member's_sign": {"agree": 5, "disagree": 0}, "on_each_pair's_order": {"agree": 10, "disagree": 0}, "mean_difference": -0.0022, "mean_absolute_difference_as_percent_of_the_mean_size": 1.4, "mean_absolute_difference_in_changes_between_members_as_percent_of_their_mean_size": 0.5}, "LDA against r²SCAN+rVV10": {"on_each_member's_sign": {"agree": 4, "disagree": 0}, "on_each_pair's_order": {"agree": 6, "disagree": 0}, "mean_difference": -0.0462, "mean_absolute_difference_as_percent_of_the_mean_size": 27.1, "mean_absolute_difference_in_changes_between_members_as_percent_of_their_mean_size": 15.0}}}, {"quantity": "the gap, in eV", "methods_and_checks": ["Plane-wave PAW DFT in VASP, for free-standing layers with static nuclei, each in its method's own structure. Any values in HSE06 or the RPA are instead single points on the r²SCAN+rVV10 structures. Each layer's type of structure is assumed, and it may never have been made in that form. The layer has metal–oxygen chains along x, which halogens bridge along y, in a rectangular cell of 8 atoms. Its polar shift is the metals' along x, from midway between their oxygens. The pairing is the difference between the long and short metal–metal distances along y. The barrier is the top of the path over the polar form, with that form's lattice held. Polarisations, energies and gaps weren't checked against measurements. r²SCAN+rVV10's polar displacements are 21% off those measured in bulk crystals."], "members": [{"member": "−2% strain", "note": "In PBEsol and LDA it's unstable, and is left out.", "r²SCAN+rVV10": 1.036, "r²SCAN": 1.027, "HSE06": 1.778}, {"member": "−1% strain", "note": "In LDA it's unstable, and is left out.", "r²SCAN+rVV10": 1.039, "r²SCAN": 1.072, "PBEsol": 0.69, "PBEsol with spin–orbit coupling": 0.689, "HSE06": 1.789}, {"member": "0% strain", "r²SCAN+rVV10": 1.112, "r²SCAN": 1.138, "PBEsol": 0.771, "PBEsol with spin–orbit coupling": 0.77, "LDA": 0.642, "HSE06": 1.872}, {"member": "+1% strain", "r²SCAN+rVV10": 1.154, "r²SCAN": 1.176, "PBEsol": 0.868, "PBEsol with spin–orbit coupling": 0.865, "LDA": 0.727, "HSE06": 1.922}, {"member": "+2% strain", "r²SCAN+rVV10": 1.197, "r²SCAN": 1.222, "PBEsol": 0.92, "PBEsol with spin–orbit coupling": 0.917, "LDA": 0.792, "HSE06": 1.966}, {"member": "+4% strain", "r²SCAN+rVV10": 1.294, "r²SCAN": 1.32, "PBEsol": 1.017, "PBEsol with spin–orbit coupling": 1.015, "LDA": 0.89, "HSE06": 2.066}], "agreement": {"margin": 0.02, "all methods": {"on_each_member's_sign": {"agree": 6, "disagree": 0}, "on_each_pair's_order": {"agree": 14, "disagree": 0, "too_close_to_tell": 1}}, "r²SCAN against r²SCAN+rVV10": {"on_each_member's_sign": {"agree": 6, "disagree": 0}, "on_each_pair's_order": {"agree": 14, "disagree": 0, "too_close_to_tell": 1}, "mean_difference": 0.0205, "mean_absolute_difference_as_percent_of_the_mean_size": 2.1, "mean_absolute_difference_in_changes_between_members_as_percent_of_their_mean_size": 12.3}, "HSE06 against r²SCAN+rVV10": {"on_each_member's_sign": {"agree": 6, "disagree": 0}, "on_each_pair's_order": {"agree": 14, "disagree": 0, "too_close_to_tell": 1}, "mean_difference": 0.76, "mean_absolute_difference_as_percent_of_the_mean_size": 66.8, "mean_absolute_difference_in_changes_between_members_as_percent_of_their_mean_size": 11.9}, "PBEsol against r²SCAN+rVV10": {"on_each_member's_sign": {"agree": 5, "disagree": 0}, "on_each_pair's_order": {"agree": 10, "disagree": 0}, "mean_difference": -0.306, "mean_absolute_difference_as_percent_of_the_mean_size": 26.4, "mean_absolute_difference_in_changes_between_members_as_percent_of_their_mean_size": 35.0}, "PBEsol with spin–orbit coupling against r²SCAN+rVV10": {"on_each_member's_sign": {"agree": 5, "disagree": 0}, "on_each_pair's_order": {"agree": 10, "disagree": 0}, "mean_difference": -0.308, "mean_absolute_difference_as_percent_of_the_mean_size": 26.6, "mean_absolute_difference_in_changes_between_members_as_percent_of_their_mean_size": 34.3}, "LDA against r²SCAN+rVV10": {"on_each_member's_sign": {"agree": 4, "disagree": 0}, "on_each_pair's_order": {"agree": 6, "disagree": 0}, "mean_difference": -0.426, "mean_absolute_difference_as_percent_of_the_mean_size": 35.9, "mean_absolute_difference_in_changes_between_members_as_percent_of_their_mean_size": 37.4}}}]}